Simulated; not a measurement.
{"formula": "Tb2OS2", "space_group": "P2_1/c", "property": "band gap", "method": {"name": "HSE06, without phonons or spin–orbit coupling", "program": "our DFT code", "known_error": "In our tests on six semiconductors with 4f electrons in the core, HSE06's gap was narrower than the measured one, mostly an edge of absorption, by 0.35 eV on average and by up to 0.6."}, "notes": ["HSE06's band edges were sought on its k-mesh, at points where the ground state's bands lie at or near their edges, and where its own levels pointed to a narrower gap. So a place that symmetry doesn't fix is usually taken from those bands, and is only rough.", "Real 4f levels can lie within the gap, and absorb light below it.", "Coordinates of k are in the reciprocal axes of the conventional cell.", "The remaining notes are on the crystal's structure and ground state.", "Tb is calculated as trivalent, with its 4f electrons held in the core, so their moment and levels are left out. Its PAW file is pslibrary's, regenerated with an added f projector that was set by agreement with VASP."], "caution": "The crystal's structure or ground state is in some doubt; see the notes after the results.", "values": {"band_gap_eV": 3.49, "gap_type": "indirect", "valence_top_at": "Γ", "conduction_bottom_at": "near k = (0.49, 0.32, 0.01)", "least_direct_gap_eV": 3.6, "least_direct_gap_at": "Γ"}, "structure": {"cell": {"a": 8.296, "b": 6.925, "c": 6.883, "beta": 99.35}, "sites": [["Tb", "4e", 0.0768, 0.1426, 0.3206], ["Tb", "4e", 0.3616, 0.554, 0.2495], ["O", "4e", 0.1167, 0.0871, 0.6496], ["S", "4e", 0.1796, 0.6355, 0.5737], ["S", "4e", 0.4233, 0.2231, 0.4699]], "relaxed_in": "r²SCAN", "starting_structure": "a calculated one from the Materials Project"}, "ground_state": {"method": "r²SCAN", "program": "our DFT code", "energy_above_hull_meV_per_atom": 6, "band_gap_eV": 2.89, "magnetic_order_without_4f_moments": "none"}, "notes_on_the_results": {"notes": ["The remaining notes are on the crystal's structure and ground state.", "Learned potentials relaxed some other structures of this formula and put them higher, and DFT didn't calculate them, so one may still be lower.", "Tb's filled 4f level can really lie above the anions' bands, and narrow the gap greatly. Tb₂O₃'s measured optical gap is 3.8 eV (quoted by Gillen et al., arXiv:1208.0503), while in our test HSE06 gave 5.1 with Tb's 4f shell frozen."]}, "run_times": {"this_property": ["Our DFT code, HSE06 single point with band energies (20 atoms, 24 k-points, bands at 5 k-points): 9.6 min on 16 vCPUs (Intel Xeon)."]}}